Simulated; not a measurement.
{"formula": "LaZr", "space_group": "Pbcm", "property": "relaxed structure and formation energy", "method": {"name": "r²SCAN", "program": "dft", "known_error": "On alloys and other crystals with few anions or none in our tests, it missed measured formation enthalpies by 0.05 eV per atom and volumes by 1.5% on average. Its competing phases and elements may have used any of our builds. Put on one zero, their energies agreed within 0.13 meV per atom in nine of ten, but about one magnetic run in fifty ended in another state."}, "notes": ["A learned potential took the relaxation's first steps, and DFT finished it. No distortion of lower symmetry was looked for, except any that an order of spins or orbitals brings, so the crystal may be unstable against one.", "The hull is built from a list of measured and predicted phases of these elements, in the same method. Most of those were relaxed by a learned potential and then loosely by DFT, which in a few left the potential's cell as it was.", "In our tests the cohesive energies of 22 transition metals missed by 0.4 eV per atom on average, and a compound carries its elements' errors in proportion.", "The states at the Fermi level are averaged over about 0.1 eV.", "Our list of phases has no other structure of this formula, so none was compared."], "structure": {"cell": {"a": 8.092, "b": 5.682, "c": 5.364}, "sites": [["La", "4d", 0.1653, 0.0294, 0.25], ["Zr", "4d", 0.4181, 0.5877, 0.25]], "relaxed_in": "r²SCAN", "before_relaxation": {"source": "a calculated one from the Open Quantum Materials Database", "space_group": "Pbcm", "cell": {"a": 8.016, "b": 5.609, "c": 5.365}, "sites": [["La", "4d", 0.1606, 0.0284, 0.25], ["Zr", "4d", 0.4164, 0.5828, 0.25]]}}, "values": {"formation_energy_eV_per_atom": 0.107, "energy_above_hull_meV_per_atom": 107, "cohesive_energy_eV_per_atom": 4.7, "band_gap_eV": 0.0, "states_at_fermi_level_per_eV_per_atom": 1.21, "unenhanced_sommerfeld_coefficient_mJ_per_K2_per_mol_of_atoms": 2.84, "density_g_per_cm3": 6.2, "volume_Å3_per_atom": 30.83, "magnetic_order": "none", "dimensions_of_bonding": 3, "is_polar": false, "nearest_neighbours_Å": {"Zr–Zr": 3.14, "La–Zr": 3.24}, "neighbours": {"La": "5 Zr at 3.24 to 3.77 Å and 8 La at 3.67 to 4.16 Å", "Zr": "6 Zr (2 at 3.14, 2 at 3.15 and 2 at 3.26 Å) and 5 La at 3.24 to 3.77 Å"}, "lowest_mixture_of_other_formulas": [{"formula": "La", "share_of_atoms": 0.5}, {"formula": "Zr", "share_of_atoms": 0.5}], "energy_above_that_mixture_meV_per_atom": 107}, "notes_on_the_results": {"notes": ["The formation energy is relative to double hcp La and ω-Zr (lower in r²SCAN than its usual form).", "No lower state came from starting with parallel or opposed spins."]}, "run_times": {"relaxation_and_ground_state": ["The learned potential PET-MAD, first guess at the structure, which DFT may not use (8 atoms): 14 s on 4 vCPUs (AMD EPYC).", "r²SCAN single point, 16 runs (8 atoms): from 14 s (160 k-points, light settings) to 64 s (144 k-points, spin-polarised, light settings) on 4 vCPUs (Intel Xeon), summing to 10 min.", "r²SCAN single point, 2 runs (16 atoms, spin-polarised, light settings): 43 s (80 k-points) and 51 s (72 k-points) on 16 vCPUs (Intel Xeon).", "r²SCAN relaxation (8 atoms, 180 k-points, 6 steps): 41 s on 16 vCPUs (Intel Xeon).", "r²SCAN single point with band energies (8 atoms, 200 k-points, bands at 176 k-points): 16 s on 16 vCPUs (Intel Xeon).", "Together these used 82 vCPU-minutes."]}}